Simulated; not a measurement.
{"formula": "FePO4", "space_group": "Pc", "property": "magnetic ground state among collinear orders", "method": {"name": "r²SCAN+U (U = 2.5 eV on Fe)", "program": "dft", "known_error": "On oxides and halides with a U in our tests, it told rightly whether a magnet has a net moment or is an antiferromagnet in 158 of 184, missed measured ordered moments by 0.3 μB on average, and gave an order to 10 of 11 that really have none. Its competing phases and elements may have used any of our builds. Put on one zero, their energies agreed within 0.13 meV per atom in nine of ten, but about one magnetic run in fifty ended in another state."}, "notes": ["The moments are spins alone, and a site's is that within a sphere whose radius is about 0.4 of its atom's shortest bond.", "A label such as Fe1 counts that element's sites, in the structure's order.", "In our tests on oxides, the gap in r²SCAN with a U missed measured ones by 0.5 eV on average, and was about as often too wide as too narrow."], "caution": "Some of these results are doubtful; see the notes after them.", "structure": {"cell": {"a": 8.527, "b": 4.959, "c": 8.916, "beta": 94.17}, "sites": [["Fe", "2a", 0, 0.1074, 0], ["Fe", "2a", 0.4966, 0.3761, 0.2303], ["P", "2a", 0.3723, 0.1033, 0.5414], ["P", "2a", 0.8713, 0.3977, 0.3096], ["O", "2a", 0.2122, 0.0351, 0.04], ["O", "2a", 0.3792, 0.3266, 0.6605], ["O", "2a", 0.3954, 0.2239, 0.3872], ["O", "2a", 0.5005, 0.1095, 0.0805], ["O", "2a", 0.6998, 0.4914, 0.2877], ["O", "2a", 0.8879, 0.2043, 0.4444], ["O", "2a", 0.9191, 0.2544, 0.1687], ["O", "2a", 0.9767, 0.3549, 0.8407]], "relaxed_in": "r²SCAN+U (U = 2.5 eV on Fe)", "starting_structure": "a calculated one from the Alexandria database"}, "values": {"magnetic_order": "antiferromagnetic", "kind_of_order_is_decided_in_this_method": true, "net_moment_μB_per_formula_unit": 0.0, "site_moments_μB": {"Fe1": [3.85, -3.85], "Fe2": [3.85, -3.85], "O1": [0.11, -0.11], "O2": [0.1, -0.1], "O3": [0.1, -0.1], "O4": [0.11, -0.11], "O5": [0.11, -0.11], "O6": [0.1, -0.1], "O7": [0.1, -0.1], "O8": [0.1, -0.1]}, "list_of_orders": [{"order": "the ground state's order (spins opposed in all of the Fe1–Fe1 pairs at 4.58 Å, all of the Fe2–Fe2 pairs at 4.62 Å, all of the Fe1–Fe2 pairs at 4.76 Å and none at 5.07 Å)", "energy_meV_per_magnetic_atom": -17.9}, {"order": "spins opposed in all of the Fe1–Fe1 pairs at 4.58 Å, all of the Fe2–Fe2 pairs at 4.62 Å, none of the Fe1–Fe2 pairs at 4.76 Å and none at 5.07 Å", "energy_meV_per_magnetic_atom": -15.9}, {"order": "spins opposed in all of the Fe1–Fe1 pairs at 4.58 Å, none of the Fe2–Fe2 pairs at 4.62 Å, none of the Fe1–Fe2 pairs at 4.76 Å and all at 5.07 Å", "energy_meV_per_magnetic_atom": -15.6}, {"order": "parallel spins", "energy_meV_per_magnetic_atom": 0}]}, "ground_state": {"method": "r²SCAN+U", "program": "dft", "energy_above_hull_meV_per_atom": 34}, "notes_on_the_results": {"notes": ["By their coarse meshes of k-points, the list's energies can be several meV off.", "The crystal lies 34 meV per atom above another structure of this formula, one from the Materials Project in space group P-1.", "Another structure of this formula, a measured one (COD 1518115) in space group P3_121, lies 17 meV per atom below the crystal.", "Spins are opposed in all of the Fe1–Fe1 pairs at 4.58 Å and in all of the Fe2–Fe2 pairs at 4.62 Å. The spins form alternating (102) layers, 3.8 Å apart.", "This is the lowest state found from 19 collinear starts. The list's distances and energies, per Fe, are from rougher runs with fewer k-points, on the structure relaxed from parallel spins. With the full k-points, and relaxed only where that promised a gain, this state lies 17.9 meV per Fe below parallel spins. Relaxing this order promised next to no gain, so its structure is the one to which the parallel start relaxed. The list leaves out further states, from −15.2 up."]}}